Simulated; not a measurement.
{"formula": "Na2TiCl6", "space_group": "R-3", "property": "effective masses", "method": {"name": "r²SCAN+rVV10 without spin–orbit coupling or phonons, as the bare bands' conductivity masses, averaged over each edge's carriers at 300 K", "program": "The DFT code and BoltzTraP2 26.3.1"}, "notes": ["A carrier's mass is the harmonic mean over directions.", "The distance to the next band is the least at one k-point, among the states within 0.1 eV of the edge.", "The remaining notes are on the crystal's structure and ground state.", "The gap of a halide in r²SCAN+rVV10 is typically 25 to 35% too narrow, by our tests."], "caution": "Some of these results are doubtful; see the notes after them.", "structure": {"cell": {"a": 6.667, "c": 16.694}, "sites": [["Na", "6c", 0, 0, 0.3139], ["Ti", "3a", 0, 0, 0], ["Cl", "18f", -0.033, 0.27, 0.9184]], "relaxed_in": "r²SCAN+rVV10", "starting_structure": "a calculated one, made by putting other elements into a structure from the Materials Project or the Crystallography Open Database and relaxing it with the learned potential PET-OMat"}, "values": {"electron_mass_mₑ": 8.9, "electron_masses_by_direction_mₑ": {"in the ab plane": 7.3, "along c": 15}, "electron_density_of_states_mass_mₑ": 17, "effective_density_of_conduction_states_at_300_K_per_cm3": 1.7e+21, "conduction_bottom_at": "Γ", "distance_to_the_next_conduction_band_eV": 0.0, "hole_mass_mₑ": 1.6, "hole_masses_by_direction_mₑ": {"in the ab plane": 3.2, "along c": 0.77}, "hole_density_of_states_mass_mₑ": 1.8, "effective_density_of_valence_states_at_300_K_per_cm3": 6.3e+19, "valence_top_at": "Γ", "distance_to_the_next_valence_band_eV": 0.12}, "ground_state": {"method": "r²SCAN+rVV10", "program": "dft", "energy_above_hull_meV_per_atom": 15, "magnetic_order": "none"}, "notes_on_the_results": {"notes": ["The remaining notes are on the crystal's structure and ground state.", "The crystal lies 15 meV per atom above another structure of this formula, one from Alexandria in space group P2_1/c."], "on_the_method": {"known_error": "We have no test on bands as narrow as its electrons', whose masses depend strongly on the functional, and whose real carriers often hop as small polarons, while in our tests the holes' masses of nine semiconductors were 13% off HSE06's."}}, "run_times": {"this_property": ["r²SCAN+rVV10 single point with band energies, 2 runs (9 atoms, 50 k-points): 13 s (bands at 3 k-points) and 22 s (bands at 40 k-points) on 4 vCPUs (Intel Xeon).", "r²SCAN+rVV10 single point with band energies, 4 runs (9 atoms, 50 k-points): from 7 s (bands at 246 k-points) to 31 s (bands at 289 k-points) on 16 vCPUs, summing to 65 s.", "BoltzTraP2, band interpolation and Boltzmann transport (9 atoms, 8 bands, 542 irreducible k-points): 31 s on 4 vCPUs (Intel Xeon).", "Together these used 22 vCPU-minutes."]}}